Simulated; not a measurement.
{"formula": "Bi2Mo3O12", "space_group": "P2_1/c", "property": "lattice thermal conductivity", "of": {"temperature_K": 300}, "method": {"name": "the phonons' Boltzmann equation with three-phonon, four-phonon and isotope scattering, and wave-like tunnelling between branches, on forces from r²SCAN", "program": "The DFT code, phono3py 4.13 and FourPhonon 1.3, with our own scripts for the force constants", "known_error": "In our test of r²SCAN near 300 K on 7 crystals with such strongly damped phonons, it was typically a factor of 1.4 from the measured value, and mostly too low."}, "notes": ["The crystal is taken as perfectly ordered, and any mixing of its elements on one kind of site, as in a solid solution, would usually lower the conductivity, and greatly if their masses differ widely.", "The conductivity is a mean over directions, for the perfect lattice as it is at 0 K, whether or not that survives to this temperature.", "The force constants were fitted to the forces in 70 randomly displaced supercells, with Born charges found by perturbation theory with r²SCAN.", "The strongest bonds set the cubic forces' share, which says little of a loosely held atom.", "The carriers' medians are weighted by the heat that each mode carries, and that of the free path needn't be the product of the other two. These medians follow whichever modes still carry the heat, so more scattering can raise them.", "Branches are counted from the lowest at each wavevector.", "The phonons' mesh has 45 wavevectors, and a listed mode's share of the heat is that of all its equivalent wavevectors together. The modes nearest Γ also stand for the longer waves that the mesh misses, so their shares, and those of the lowest frequencies, depend on the mesh. The four-phonon rates are sampled at random, so the lifetime and share of a mode that is scattered mostly that way can be far off.", "Tunnelling between branches is in the conductivity, and is left out of the shares of the heat and of the medians.", "An element's sites are numbered in the order in which the structure lists them.", "Wavevectors q are in the reciprocal axes of the conventional cell.", "The vibrations are calculated without spin–orbit coupling, which can shift them with such heavy atoms.", "The remaining notes are on the crystal's structure and ground state.", "With spin–orbit coupling a gap in r²SCAN is usually too narrow, so it needn't be nearer the real one than the gap without."], "caution": "Some of these results are doubtful; see the notes after them.", "structure": {"cell": {"a": 7.709, "b": 11.463, "c": 11.951, "beta": 114.61}, "sites": [["Bi", "4e", 0.09, 0.1294, 0.4181], ["Bi", "4e", 0.2634, 0.6329, 0.7562], ["Mo", "4e", 0.0435, 0.6139, 0.4191], ["Mo", "4e", 0.2601, 0.1321, 0.8006], ["Mo", "4e", 0.4241, 0.6501, 0.1073], ["O", "4e", 0.0444, 0.2087, 0.8007], ["O", "4e", 0.0606, 0.0542, 0.2394], ["O", "4e", 0.1276, 0.2108, 0.0783], ["O", "4e", 0.1345, 0.5493, 0.5777], ["O", "4e", 0.1564, 0.0584, 0.6603], ["O", "4e", 0.2219, 0.6962, 0.1489], ["O", "4e", 0.2319, 0.7043, 0.4328], ["O", "4e", 0.2962, 0.5606, 0.9791], ["O", "4e", 0.3035, 0.0289, 0.9111], ["O", "4e", 0.3754, 0.2069, 0.4284], ["O", "4e", 0.4568, 0.0503, 0.2799], ["O", "4e", 0.4881, 0.185, 0.7973]], "relaxed_in": "r²SCAN", "starting_structure": "a calculated one from the Materials Project"}, "values": {"conductivity_W_per_m_K": 0.79, "conductivity_by_axis_W_per_m_K": {"a": 0.86, "b": 0.81, "c": 0.69}, "isotopically_pure_conductivity_W_per_m_K": 0.79, "conductivity_in_100_nm_grains_W_per_m_K": 0.76, "conductivity_by_axis_within_one_100_nm_grain_W_per_m_K": {"a": 0.84, "b": 0.78, "c": 0.66}, "frequency_below_which_heat_is_carried_in_100_nm_grains_cm-1": {"50%": 37, "90%": 568}, "percent_of_heat_by_the_lowest_three_branches_in_100_nm_grains": 46, "lattice_thermal_diffusivity_mm2_per_s": 0.35, "isochoric_heat_capacity_MJ_per_m3_K": 2.22, "heat_carriers": {"median_free_path_nm": 6.3, "median_speed_km_per_s": 1.8, "median_lifetime_ps": 2.8, "percent_of_heat_capacity_that_carries_half_the_heat": 0.6}, "frequency_below_which_heat_is_carried_cm-1": {"50%": 37, "90%": 562}, "percent_of_heat_by_frequency_cm-1": {"0 to 100": 77, "100 to 200": 6, "200 to 300": 3, "300 to 400": 3, "400 to 500": 2, "500 to 600": 5, "600 to 700": 3, "over 700": 3}, "percent_of_heat_by_branch": {"1": 22, "2": 21, "3": 3, "4": 17, "5": 1, "6": 2, "7 to 204": 32}, "modes_that_carry_the_most_heat": [{"branch": 4, "at": "q = (0, 1/3, 0)", "equivalent_wavevectors": 2, "frequency_cm-1": 37, "speed_km_per_s": 3.2, "lifetime_ps": 5.4, "percent_of_heat": 6.8}, {"branch": 4, "at": "q = (0, 0, 1/3)", "equivalent_wavevectors": 2, "frequency_cm-1": 33, "speed_km_per_s": 2.7, "lifetime_ps": 5.4, "percent_of_heat": 4.4}, {"branch": 1, "at": "q = (1/5, 0, 0)", "equivalent_wavevectors": 2, "frequency_cm-1": 16, "speed_km_per_s": 1.9, "lifetime_ps": 11, "percent_of_heat": 4.1}, {"branch": 2, "at": "q = (1/5, 1/3, 0)", "equivalent_wavevectors": 4, "frequency_cm-1": 33, "speed_km_per_s": 2.1, "lifetime_ps": 4.9, "percent_of_heat": 4.0}, {"branch": 2, "at": "q = (0, 1/3, 1/3)", "equivalent_wavevectors": 4, "frequency_cm-1": 30, "speed_km_per_s": 1.9, "lifetime_ps": 5.2, "percent_of_heat": 3.5}, {"branch": 1, "at": "q = (0, 0, 1/3)", "equivalent_wavevectors": 2, "frequency_cm-1": 16, "speed_km_per_s": 1.8, "lifetime_ps": 8.3, "percent_of_heat": 2.9}, {"branch": 2, "at": "q = (1/5, 0, −1/3)", "equivalent_wavevectors": 2, "frequency_cm-1": 24, "speed_km_per_s": 2.2, "lifetime_ps": 5.2, "percent_of_heat": 2.8}, {"branch": 1, "at": "q = (1/5, 0, −1/3)", "equivalent_wavevectors": 2, "frequency_cm-1": 23, "speed_km_per_s": 2.0, "lifetime_ps": 6.0, "percent_of_heat": 2.8}], "heat_capacity_weighted_anharmonic_linewidth_percent_of_frequency": 5.8, "cubic_forces_at_classical_thermal_displacements_percent_of_harmonic": 14, "four_phonon_percent_of_heat_carrying_phonons_scattering": 17, "tunnelling_percent_of_conductivity": 59}, "ground_state": {"method": "r²SCAN", "program": "dft", "energy_above_hull_meV_per_atom": 0, "magnetic_order": "none"}, "notes_on_the_results": {"notes": ["The conductivity would be 10% higher without four-phonon scattering, and unchanged in the relaxation-time approximation.", "Our own correction for the longest sound waves, which phono3py's mesh samples poorly, gives 9% of the conductivity.", "The grains' walls are taken to scatter every phonon. The conductivity in grains includes 0.46 W/(m K) of tunnelling, which was calculated again with the walls' scattering added to the modes' widths. The values by axis within one grain include tunnelling.", "Tunnelling isn't calculated again for the mean values without four-phonon scattering and with one isotope of each element, but is held at 0.46 W/(m K).", "By the fitted force constants, the lowest optical mode at Γ is 39 cm⁻¹, moving the atoms mostly along a, with 64% of its kinetic energy on Bi (35% on Bi1 and 29% on Bi2), 21% on Mo (11% on Mo2) and 16% on O; and the lowest mode of the waves that double the cell, at q = (0, 0, 1/2), is 23 cm⁻¹, moving the atoms mostly along a, with 51% of its kinetic energy on Bi (28% on Bi2 and 23% on Bi1), 29% on Mo (11% on Mo3 and 11% on Mo2) and 20% on O. Under 40 cm⁻¹ the fit can be off by tens of cm⁻¹, and can hide a weak instability. A mode can be low because its atoms are heavy, so these shares needn't show which atom is held most loosely.", "At 300 K its phonons are strongly damped. Heat then also shifts their frequencies, which is left out, and can change the value by a third or more.", "A separate calculation of its harmonic spectrum, by frozen waves, found no imaginary mode at its own wavevectors.", "The remaining notes are on the crystal's structure and ground state.", "The ground state's band edges weren't searched for again with spin–orbit coupling, so its gap with that may be too wide.", "Without spin–orbit coupling, a wide gap in r²SCAN of an oxide of Bi is typically within about 10% of the measured edge of absorption."]}, "run_times": {"this_property": ["Drawing of randomly displaced supercells: 13 s on 4 vCPUs (Intel Xeon).", "r²SCAN single point, 60 runs: from 72 s (204 atoms, 1 k-point) to 16 min (340 atoms, 1 k-point) on 4 vCPUs, summing to 3.8 h.", "r²SCAN single point, 4 runs (340 atoms): from 5 s (2 k-points) to 8 s (4 k-points) on one H100 GPU, summing to 24 s.", "r²SCAN single point, 10 runs (340 atoms): from 83 s (2 k-points) to 3.4 min (4 k-points) on 16 vCPUs, summing to 19 min.", "r²SCAN DFPT permittivity and Born charges with their ground state (68 atoms, 20 k-points, further k-points of its own for the field's response): 2.1 min on 16 vCPUs (AMD EPYC).", "phono3py and FourPhonon, phonon Boltzmann transport with three-phonon scattering and randomly sampled four-phonon processes, after a fit of force constants to given forces (68 atoms, 45 three-phonon q-points): 31 min on 32 vCPUs (AMD EPYC).", "Together these used 37 vCPU-hours and 24 s of an H100."]}}